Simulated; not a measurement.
{"formula": "Rb2Cd(SeO3)2", "space_group": "R-3m", "property": "point defect", "of": {"defect": "Rb vacancy"}, "method": {"name": "HSE06 supercell at one k-point, with the atoms held where r²SCAN left them after a search in PBEsol, and corrected for its size", "program": "VASP 6.6.1, with our DFT code for the band gap and the permittivities, and pydefect 0.10.1 for the correction"}, "notes": ["Charges from +1 to −1 were calculated, in a supercell of 66 atoms whose images lie 11.0 Å apart. There, at one mean-value k-point, away from Γ, VASP relaxed seven defect structures with PBEsol, and then, with r²SCAN, the best at each charge that the defect held. A relaxation stops, often at its first step in the second functional, once it is predicted to gain under 4 meV more in the first or 8 meV in the second, and that gain is counted. One that runs out of steps may have up to 50 meV left. The size correction (after Kumagai and Oba) uses a static permittivity of 5.0 to 9.0 by axis.", "The remaining notes are on the crystal's structure and ground state.", "The gap in r²SCAN is typically 20 to 30% too narrow, by our tests."], "caution": "Some of these results are doubtful; see the notes after them.", "values": {"host_band_gap_eV": 5.45, "stable_charges": null, "transition_levels": [{"charges": "0/-1", "above_valence_band_eV": null, "below_conduction_band_eV": null}]}, "structure": {"cell": {"a": 5.756, "c": 19.718}, "sites": [["Rb", "6c", 0, 0, 0.1968], ["Cd", "3a", 0, 0, 0], ["Se", "6c", 0, 0, 0.3732], ["O", "18h", 0.1546, 0.8454, 0.5903]], "relaxed_in": "r²SCAN", "starting_structure": "a measured one from the Crystallography Open Database"}, "ground_state": {"method": "r²SCAN", "program": "our DFT code", "energy_above_hull_meV_per_atom": 0, "magnetic_order": "none"}, "notes_on_the_results": {"notes": ["VASP then ran HSE06 on two of the defect's structures and on the perfect cell, with the atoms held. Those are the states that were stable in r²SCAN or might become so, and the hybrid hasn't tested any other charge. The valence-band top is the perfect cell's highest level, moved by r²SCAN's step from its k-point to the true top, and the gap of 5.4 eV is HSE06's by our DFT code.", "The study in r²SCAN has these doubts. With the Fermi level at the conduction-band bottom, Cd on Rb's site and a distant vacancy of Cd together cost 0.9 eV less, so there this vacancy may turn into such a pair. A hole traps itself beside it by 0.91 eV, and in the perfect crystal by 0.88 eV, so the defect hardly binds it, and the energy and levels at a charge of 0 aren't counted. The hybrid ran only on its structures, so a level beside a charge of 0 isn't settled here either.", "As the Fermi level rises through the gap, the defect's charge seems to go from 0 to −1. (0/−1) isn't settled: at a charge of 0, the study in r²SCAN, with self-interaction taken out, traps its hole, and the hybrid binds it less than that study does, and by under 0.6 eV if at all, on a structure from that study. It isn't known whether the defect can turn positive.", "Counting from the valence-band top, the study from r²SCAN's energies, in the same gap, has (0/−1) at 0.91 eV. That study's energy at a charge of 0 isn't plain r²SCAN's, whose self-interaction tends to spread a carrier. The trapped hole's energy is taken from its orbital, as calculated in the same structure without that carrier. Not all of that study's levels are settled.", "At a charge of −1, its 9 nearest O (at first 2.97 to 3.12 Å away) move about 0.1 Å outwards, its nearest Se (at first 3.48 Å away) moves about 0.05 Å inwards, and its 3 nearest Rb (at first 3.53 Å away) move about 0.4 Å inwards.", "With self-interaction taken out, the study in r²SCAN traps a hole 0.91 eV from the valence-band top, at a charge of 0. Methods can differ by half an eV or more on such a carrier, even on one structure.", "These further numbers aren't settled. A state at a charge of 0 isn't counted, since a carrier is bound less than in r²SCAN with its self-interaction taken out. If it is counted, then by HSE06's own states, at 0 and −1, (0/−1) lies 0.09 eV above the valence-band top. The energy of so spread a hole depends on the cell. At its one k-point, the perfect crystal's highest filled level lies 0.05 eV below the valence-band top, and the hole gains up to 0.12 eV by exchange with itself.", "No starting structure put a second hole into the first one's distortion, so a state with two may lie lower than any here, which would deepen its level or add one.", "HSE06 often makes so wide a gap too narrow, by a few tenths of an eV or, in the widest, by over 2 eV, so levels may lie further from one edge or both than is given, and one just inside the true gap may be missed."], "on_the_method": {"known_error": "This sort of defect wasn't checked systematically, but donors' levels deeper than 0.1 eV were 0.3 eV from measured ones on average, and anion vacancies' 0.5 eV."}}, "run_times": {"this_property": ["Our DFT code, r²SCAN single point (11 atoms, 4×4×4 k-mesh): 9 s on 4 vCPUs (Intel Xeon).", "Our DFT code, HSE06 single point with band energies (11 atoms, 36 k-points, bands at 3 k-points): 24 s on 16 vCPUs (Intel Xeon).", "Our DFT code, r²SCAN single point with band energies (11 atoms, 108 k-points, bands at 4 k-points): 11 s on 4 vCPUs (Intel Xeon).", "Our DFT code, r²SCAN DFPT Γ-point phonons, permittivity and Born charges with their ground state (11 atoms, 4×4×4 k-mesh, further k-points of its own for the field's response): 36 s on 16 vCPUs (Intel Xeon).", "pydefect, finite-size charge corrections, 17 runs: 2 to 3 s each on 4 vCPUs, summing to 41 s.", "Its runs, timed or not, include those on the perfect crystal, and the semilocal search for the defect's structures."]}}